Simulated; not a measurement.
{"formula": "MnGa2Al6", "space_group": "P-62m", "property": "orbital make-up of the electronic states", "method": {"name": "r²SCAN, with Löwdin's projections of the states", "program": "our DFT code", "known_error": "In our tests on 61 crystals, our DFT code and VASP agreed within 0.05 eV on a centre and 1 point on a share nine times in ten, but another choice of orbitals often changes a share by 10 to 60% of itself, and typically moves a centre by 0.1 eV, or by 0.3 for an early metal's d and 0.7 for a metal's p."}, "notes": ["Our DFT code projects the states on free atoms' orbitals, made orthogonal by Löwdin's method, and our own script averages over energy, so counts and shares are approximate.", "A shell's centre is the mean energy of the middle 80% of its filled states, over all its element's atoms, and its marks are the means around their 10% and 90% points. Its count includes its share of the bonds, so a formally empty shell has one too.", "Energies are from the Fermi level, and states are counted down to −12 eV, or −17 for Ga 4s, Ga 4p and Al 3p. A shell may have gaps between its marks, so its centre is a mean and needn't be a level. Weight in a distant band can pull a mark far out, and the centre too.", "Densities of states are of both spins, and are converged to about 5%, except beside narrow peaks and in dips. Those at the Fermi level are averaged over about 0.1 eV, so beside a steep edge they take in its tail.", "The rest of the states lies in shells that aren't named, such as most elements' outer s, or in no orbital, as between the atoms. Most metals' empty p shells aren't projected on, so their neighbours' counts and shares take in part of that weight.", "The remaining notes are on the crystal's structure and ground state.", "r²SCAN can give a metal moments that are too large, or that the real one lacks, and can choose the wrong order."], "values": {"filled_shells": {"Mn 3d": {"electrons_per_atom": 5.9, "centre_eV": -2.5, "lower_mark_eV": -4.1, "upper_mark_eV": -0.7}, "Ga 4s": {"electrons_per_atom": 1.1, "centre_eV": -6.33, "lower_mark_eV": -10.8, "upper_mark_eV": -1.6}, "Ga 4p": {"electrons_per_atom": 2.3, "centre_eV": -4.2, "lower_mark_eV": -9.0, "upper_mark_eV": -0.8}, "Al 3p": {"electrons_per_atom": 2.0, "centre_eV": -4.62, "lower_mark_eV": -9.3, "upper_mark_eV": -1.0}}, "states_at_the_fermi_level_per_eV_per_atom": 0.31, "mean_states_per_eV_per_atom_in_ranges_from_the_fermi_level": {"−1.5 to 0 eV": 0.41, "−0.3 to 0 eV": 0.36, "0 to 0.3 eV": 0.36, "0 to 1.5 eV": 0.46}, "shares_at_the_fermi_level_percent": {"Al 3p": 37, "Mn 3d": 22, "Ga 4p": 14, "Ga 4s": 4, "the rest": 24}, "states_at_the_fermi_level_per_eV_per_atom_of_its_element": {"Mn 3d": 0.6, "Ga 4s": 0.057, "Ga 4p": 0.19, "Al 3p": 0.17}}, "structure": {"cell": {"a": 7.362, "c": 2.995}, "sites": [["Mn", "1a", 0, 0, 0], ["Ga", "2d", "1/3", "2/3", 0.5], ["Al", "3f", 0.3619, 0, 0], ["Al", "3g", 0.7169, 0, 0.5]], "relaxed_in": "r²SCAN", "starting_structure": "a calculated one from the Alexandria database"}, "ground_state": {"method": "r²SCAN", "program": "our DFT code", "energy_above_hull_meV_per_atom": 88, "magnetic_order": "ferromagnetic"}, "notes_on_the_results": {"notes": ["Within 1.5 eV of the Fermi level the density of states, per eV and atom and averaged over about 0.1 eV, is highest (0.64) at +1.35 eV. Within 1.5 eV of the Fermi level it is lowest (0.31) at the Fermi level."]}, "run_times": {"this_property": ["Our DFT code, r²SCAN single point with density of states, 2 runs (9 atoms, 2,662-point k-mesh for the density of states, spin-polarised): 27 s (432 k-points) and 53 s (1,458 k-points) on 16 vCPUs (AMD EPYC)."]}}